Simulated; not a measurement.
{"formula": "K3NiPd2O6", "space_group": "C2/m", "property": "effective masses", "method": {"name": "r²SCAN+U without spin–orbit coupling or phonons, as the bare bands' conductivity masses, averaged over each edge's carriers at 300 K", "program": "The DFT code and BoltzTraP2 26.3.1", "known_error": "Our tests don't cover masses that fail their checks, or that are from a gap under 0.1 eV."}, "notes": ["Carrier masses, by BoltzTraP2 on the DFT code's bands in r²SCAN+U without spin–orbit coupling, whose gap is 0.09 eV. They are averaged over the carriers in all of a band edge's valleys at 300 K, with one relaxation time. Below, k is in the reciprocal axes of the conventional cell. The figures in these notes are only a guide, and aren't given as values.", "These masses can depend strongly on the U, and with the same U two codes differed by a quarter in one of our tests. Real carriers in such a crystal may hop as small polarons, which are left out.", "The remaining notes are on the crystal's structure and ground state.", "In our tests on oxides of divalent Mn or Ni, the gap in r²SCAN with a U was mostly too narrow, by up to 1.8 eV.", "r²SCAN+U can choose the wrong magnetic order, or give one to a crystal that really has none."], "caution": "Some of these results are doubtful; see the notes after them.", "structure": {"cell": {"a": 5.437, "b": 9.739, "c": 6.077, "beta": 107.27}, "sites": [["K", "2a", 0, 0, 0], ["K", "4g", 0, 0.3358, 0], ["Ni", "2d", 0, 0.5, 0.5], ["Pd", "4h", 0, 0.1675, 0.5], ["O", "4i", 0.2187, 0, 0.6707], ["O", "8j", 0.2328, 0.3325, 0.6749]], "relaxed_in": "r²SCAN+U (U = 2.4 eV on Ni)", "starting_structure": "a calculated one from the Alexandria database"}, "values": {"electron_mass_mₑ": null, "hole_mass_mₑ": null}, "ground_state": {"method": "r²SCAN+U", "program": "dft", "energy_above_hull_meV_per_atom": 57, "magnetic_order": "ferromagnetic", "kind_of_order_is_decided_in_this_method": false}, "notes_on_the_results": {"notes": ["Electrons, whose edge lies at the zone-boundary point k = (0.5, 0.5, 0): 0.40 mₑ along b, 1.92 at 8° from the normal to the bc plane and 6.96 at 8° from c, with a harmonic mean of 0.95. Their density-of-states mass, that of one band with both spins which would hold as many carriers as all their valleys do, is 2.28 mₑ. At the edge's own wavevector, the next band of its spin lies 0.56 eV higher. Among the states within 0.1 eV of the edge, that vertical distance falls to about 0.33 eV. The other spin's edge lies about 0.27 eV higher.", "Holes, whose edge lies at the zone-boundary point k = (0.5, 0.5, 0): 1.09 mₑ along b, 11.3 at 11° from [101] and 16.0 at 4° from [10−1], with a harmonic mean of 2.80. Their density-of-states mass, that of one band with both spins which would hold as many carriers as all their valleys do, is 4.94 mₑ. At the edge's own wavevector, the next band of its spin lies 1.49 eV lower. Among the states within 0.1 eV of the edge, that vertical distance falls to about 1.33 eV. The other spin's edge lies about 1.53 eV lower.", "With a gap under 0.1 eV the masses are unsure, since a slight error in the levels could close it, or change a light mass greatly.", "The remaining notes are on the crystal's structure and ground state.", "The magnetic order is undecided, since the lowest states are too close to rank with confidence."]}, "run_times": {"this_property": ["r²SCAN+U single point with band energies, 6 runs (12 atoms, 648 k-points, spin-polarised): from 29 s (bands at 1 k-point) to 69 s (bands at 320 k-points) on 16 vCPUs (Intel Xeon), summing to 5.4 min.", "BoltzTraP2, band interpolation and Boltzmann transport (12 atoms, 4 bands, 640 irreducible k-points): 9 s on 4 vCPUs (AMD EPYC).", "Together these used 87 vCPU-minutes."]}}